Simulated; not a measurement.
{"formula": "ScZnAl2", "space_group": "P4/mmm", "property": "electric field gradients and quadrupole couplings", "method": {"name": "r²SCAN", "program": "dft", "known_error": "In our tests on 74 crystals, 83 quadrupole couplings of various elements lay typically 10% from the measured ones, and within 25% four times in five, though small ones can be far off."}, "notes": ["The gradients are for atoms at rest. Vzz is the tensor's principal value of largest size. A coupling is the size of eQVzz/h, for the isotope's tabulated quadrupole moment Q (Stone, IAEA, INDC(NDS)-0833, 2021)."], "caution": "Some of these results are doubtful; see the notes after them.", "structure": {"cell": {"a": 4.07, "c": 4.049}, "sites": [["Sc", "1a", 0, 0, 0], ["Zn", "1c", 0.5, 0.5, 0], ["Al", "2e", 0, 0.5, 0.5]], "relaxed_in": "r²SCAN", "starting_structure": "a calculated one, made by putting other elements into a structure from the Materials Project or the Crystallography Open Database and relaxing it with the learned potential PET-OMat"}, "values": {"sites": {"Sc": {"Vzz_1e21_V_per_m2": 0.14, "asymmetry": 0.0, "isotope": "45Sc", "quadrupole_coupling_size_MHz": 0.733, "highest_NQR_line_MHz": 0.157}, "Zn": {"Vzz_1e21_V_per_m2": 2.37, "asymmetry": 0.0, "isotope": "67Zn", "quadrupole_coupling_size_MHz": 7.0, "highest_NQR_line_MHz": 2.1}, "Al": {"Vzz_1e21_V_per_m2": 1.9, "asymmetry": 0.29, "Vzz_axis": "at right angles to c", "isotope": "27Al", "quadrupole_coupling_size_MHz": 6.72, "highest_NQR_line_MHz": 1.98}}}, "ground_state": {"method": "r²SCAN", "program": "dft", "energy_above_hull_meV_per_atom": 3, "magnetic_order": "none"}, "notes_on_the_results": {"notes": ["By Löwdin's projections, Al's p orbital along the axis of Vzz holds 0.77 electrons, and the two across it 0.90 each on average. These counts move charge from anions to cations, so they compare only between sites with like neighbours, and to about 0.03 electron. In our tests an imbalance of under 0.2 electron followed the gradient poorly.", "At Sc and Zn, a coarser mesh of k-points may change the gradient by up to a quarter, or by 0.04 × 10²¹ V/m² where it is small."]}, "run_times": {"this_property": ["r²SCAN single point with electric field gradients (4 atoms, 14,896 k-points): 11 s on 16 vCPUs (AMD EPYC).", "r²SCAN single point with electric field gradients (4 atoms, 5,488 k-points): 17 s on 4 vCPUs (AMD EPYC).", "r²SCAN single point (4 atoms, 3,168 k-points): 16 s on 4 vCPUs (AMD EPYC).", "Together these used 5.1 vCPU-minutes."]}}